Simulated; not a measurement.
{"formula": "Ti6Ga2As", "space_group": "P-62m", "property": "orbital make-up of the electronic states", "method": {"name": "r²SCAN, with Löwdin's projections of the states", "program": "our DFT code", "known_error": "In our tests on 61 crystals, our DFT code and VASP agreed within 0.05 eV on a centre and 1 point on a share nine times in ten, but another choice of orbitals often changes a share by 10 to 60% of itself, and typically moves a centre by 0.1 eV, or by 0.3 for an early metal's d and 0.7 for a metal's p."}, "notes": ["Our DFT code projects the states on free atoms' orbitals, made orthogonal by Löwdin's method, and our own script averages over energy, so counts and shares are approximate.", "A shell's centre is the mean energy of the middle 80% of its filled states, over all its element's atoms, and its marks are the means around their 10% and 90% points. Its count includes its share of the bonds, so a formally empty shell has one too.", "Energies are from the Fermi level, and states are counted down to −17 eV. A shell may have gaps between its marks, so its centre is a mean and needn't be a level. Weight in a distant band can pull a mark far out, and the centre too.", "Densities of states are of both spins, and are converged to about 5%, except beside narrow peaks and in dips. Those at the Fermi level are averaged over about 0.1 eV, so beside a steep edge they take in its tail.", "The rest of the states lies in shells that aren't named, such as most elements' outer s, or in no orbital, as between the atoms. Most metals' empty p shells aren't projected on, so their neighbours' counts and shares take in part of that weight."], "structure": {"cell": {"a": 7.011, "c": 3.45}, "sites": [["Ti", "3f", 0.2642, 0, 0], ["Ti", "3g", 0.6038, 0, 0.5], ["Ga", "2c", "1/3", "2/3", 0], ["As", "1b", 0, 0, 0.5]], "relaxed_in": "r²SCAN", "starting_structure": "a calculated one from the Alexandria database"}, "values": {"filled_shells": {"Ti 3d": {"electrons_per_atom": 2.9, "centre_eV": -1.25, "lower_mark_eV": -4.2, "upper_mark_eV": -0.2}, "Ga 4s": {"electrons_per_atom": 1.2, "centre_eV": -6.62, "lower_mark_eV": -7.9, "upper_mark_eV": -4.0}, "Ga 4p": {"electrons_per_atom": 2.7, "centre_eV": -2.16, "lower_mark_eV": -4.6, "upper_mark_eV": -0.9}, "As 4s": {"electrons_per_atom": 1.5, "centre_eV": -12.17, "lower_mark_eV": -12.6, "upper_mark_eV": -9.8}, "As 4p": {"electrons_per_atom": 3.9, "centre_eV": -4.25, "lower_mark_eV": -5.4, "upper_mark_eV": -2.3}}, "states_at_the_fermi_level_per_eV_per_atom": 0.76, "mean_states_per_eV_per_atom_in_ranges_from_the_fermi_level": {"−1.5 to 0 eV": 1.07, "−0.3 to 0 eV": 0.89, "0 to 0.3 eV": 0.53, "0 to 1.5 eV": 0.82}, "shares_at_the_fermi_level_percent": {"Ti 3d": 89, "Ga 4p": 4, "the rest": 6}, "states_at_the_fermi_level_per_eV_per_atom_of_its_element": {"Ti 3d": 1.01, "Ga 4s": 0.014, "Ga 4p": 0.15, "As 4s": 0.02, "As 4p": 0.028}}, "ground_state": {"method": "r²SCAN", "program": "our DFT code", "energy_above_hull_meV_per_atom": 7, "magnetic_order": "none"}, "notes_on_the_results": {"notes": ["Within 1.5 eV of the Fermi level the density of states, per eV and atom and averaged over about 0.1 eV, is highest (1.66) at −0.75 eV. It stays above half of that from −0.97 to −0.08 eV. Within 1.5 eV of the Fermi level it is lowest (0.40) at +0.25 eV."]}, "run_times": {"this_property": ["Our DFT code, r²SCAN single point with density of states (9 atoms, 360 k-points, 2,299-point k-mesh for the density of states): 23 s on 16 vCPUs (AMD EPYC)."]}}